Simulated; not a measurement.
{"formula": "MgRhAu2", "space_group": "P4/mmm", "property": "relaxed structure and formation energy", "method": {"name": "r²SCAN", "program": "our DFT code", "known_error": "On alloys and other crystals with few anions or none in our tests, it missed measured formation enthalpies by 0.05 eV per atom and volumes by 1.5% on average. Its competing phases and elements may have used any of our builds. Put on one zero, their energies agreed within 0.13 meV per atom in nine of ten, but about one magnetic run in fifty ended in another state."}, "notes": ["A learned potential took the relaxation's first steps, and DFT finished it. No distortion of lower symmetry was looked for, except any that an order of spins or orbitals brings, so the crystal may be unstable against one.", "The values with spin–orbit coupling rest on a further run, with no atom moved. All the others leave it out. In our tests on six compounds, our DFT code and VASP differed by 0.01 eV per atom on average in the coupling's effect on the formation energy.", "The hull is built from a list of measured and predicted phases of these elements, in the same method. Most of those were relaxed by a learned potential and then loosely by DFT, which in a few left the potential's cell as it was.", "In our tests the cohesive energies of 22 transition metals missed by 0.4 eV per atom on average, and a compound carries its elements' errors in proportion.", "The states at the Fermi level are averaged over about 0.1 eV.", "The formation energy is relative to hcp Mg, fcc Rh and fcc Au.", "Our list of phases has no other structure of this formula, so none was compared."], "values": {"formation_energy_eV_per_atom": -0.359, "energy_above_hull_meV_per_atom": 24, "cohesive_energy_eV_per_atom": 3.86, "band_gap_eV": 0.0, "states_at_fermi_level_per_eV_per_atom": 0.52, "unenhanced_sommerfeld_coefficient_mJ_per_K2_per_mol_of_atoms": 1.23, "density_g_per_cm3": 13.46, "volume_Å3_per_atom": 16.07, "magnetic_order": "none", "formation_energy_with_spin_orbit_eV_per_atom": -0.375, "band_gap_with_spin_orbit_eV": 0.0, "states_at_fermi_level_with_spin_orbit_per_eV_per_atom": 0.53, "dimensions_of_bonding": 3, "is_polar": false, "nearest_neighbours_Å": {"Au–Au": 2.83, "Mg–Rh": 2.83}, "neighbours": {"Mg": "4 Rh at 2.83 Å and 8 Au at 2.84 Å [cuboctahedron]", "Rh": "4 Mg at 2.83 Å and 8 Au at 2.84 Å [cuboctahedron]", "Au": "4 Au at 2.83 Å, 4 Mg at 2.84 Å and 4 Rh at 2.84 Å [cuboctahedron]"}, "shortest_distances_of_other_pairs_Å": {"Mg–Mg": 4.0, "Rh–Rh": 4.0}, "lowest_mixture_of_other_formulas": [{"formula": "Mg2RhAu5", "space_group": "Pbam", "share_of_atoms": 0.78, "formation_energy_eV_per_atom": -0.408, "structure_is_by_analogy": true}, {"formula": "MgRh7", "space_group": "Fm-3m", "share_of_atoms": 0.146, "formation_energy_eV_per_atom": -0.15, "structure_is_from": "Alexandria"}, {"formula": "Mg3Rh2Au", "space_group": "Cmmm", "share_of_atoms": 0.073, "formation_energy_eV_per_atom": -0.576, "structure_is_from": "Alexandria"}], "energy_above_that_mixture_meV_per_atom": 24}, "structure": {"cell": {"a": 3.998, "c": 4.02}, "sites": [["Mg", "1a", 0, 0, 0], ["Rh", "1c", 0.5, 0.5, 0], ["Au", "2e", 0, 0.5, 0.5]], "relaxed_in": "r²SCAN", "before_relaxation": {"source": "a calculated one from the Alexandria database", "space_group": "P4/mmm", "cell": {"a": 4.03, "c": 4.081}, "sites": [["Mg", "1a", 0, 0, 0], ["Rh", "1c", 0.5, 0.5, 0], ["Au", "2e", 0, 0.5, 0.5]]}}, "notes_on_the_results": {"notes": ["No lower state came from starting with parallel or opposed spins."]}, "run_times": {"relaxation_and_ground_state": ["The learned potential PET-MAD, first guess at the structure, which DFT may not use (4 atoms): 12 s on 4 vCPUs (AMD EPYC).", "Our DFT code, r²SCAN single point, 11 runs: from 5 s (4 atoms, 490 k-points, light settings) to 16 s (8 atoms, 250 k-points, spin-polarised, light settings) on 4 vCPUs (AMD EPYC), summing to 96 s.", "Our DFT code, r²SCAN relaxation (4 atoms, 588 k-points, 6 steps): 11 s on 4 vCPUs (AMD EPYC).", "Our DFT code, r²SCAN relaxation (4 atoms, 3,168 k-points, 6 steps): 13 s on 16 vCPUs (AMD EPYC).", "Our DFT code, r²SCAN single point with band energies (4 atoms, 686 k-points, bands at 292 k-points): 9 s on 4 vCPUs (AMD EPYC).", "Our DFT code, r²SCAN single point with density of states (4 atoms, 2,000 k-points): 15 s on 4 vCPUs (AMD EPYC).", "Our DFT code, r²SCAN+SOC single point with density of states (4 atoms, 2,000 k-points): 16 s on 16 vCPUs (AMD EPYC).", "Together these used 17 vCPU-minutes."]}}